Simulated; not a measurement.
{"formula": "Rh4Sn3Sb", "space_group": "Pm", "property": "optical response and colour of a metal", "method": {"name": "r²SCAN", "program": "dft", "known_error": "In our tests on 21 metals, its reflectance near 633 nm missed the measured one by 4 percentage points in the median, but by 19 to 28 in copper, TiN and AuAl₂, and in an earlier test by 38 in VN."}, "notes": ["The spectrum is that of independent particles, without local fields or spin–orbit coupling. The free electrons' damping isn't calculated, but taken as 0.1 eV. The transitions between bands are smeared by 0.1 eV, and their lifetimes, which would smooth peaks and dips, are left out.", "A reflectance is a flat surface's at normal incidence, and the colour is that of its mirror reflection in daylight. They and ε are means over polarisations. The film is free-standing and has that mean ε, and the sunlight is AM1.5G. The sphere is far smaller than the wavelength, and a value for a range is a mean over photon energy.", "The lowest plasmon is taken as the first energy at which ε₁ rises through zero with an ε₂ under 2, or under 5 if that zero is sharp. The strongest peak of energy loss can lie far higher. Over 8 eV ε₁ often grazes zero, so the plasmon can be many eV wide, and another zero could have counted. Its energy hasn't been tested against measurement."], "values": {"unscreened_plasma_energy_of_free_electrons_eV": 4.49, "least_unscreened_plasma_energy_over_polarisations_eV": 2.81, "polarisation_of_plasmon_and_onset": "in the direction in which the crystal conducts best", "lowest_plasmon_eV": 16.49, "interband_onset_eV": null, "reflectance_percent": {"450 nm": 46, "550 nm": 52, "633 nm": 55, "650 nm": 54}, "permittivity_at_633_nm": {"ε1": 1.6, "ε2": 20}, "interband_ε2": {"0.5 eV": 15, "0.75 eV": 13, "1 eV": 18, "1.25 eV": 28, "1.5 eV": 23, "2 eV": 19, "3 eV": 12, "5 eV": 11}, "colour_CIELAB": {"L*": 78, "a*": 0, "b*": 7, "C*": 7}, "sunlight_absorbed_by_an_opaque_piece_percent": 46, "daylight_through_a_10_nm_film_percent": 28, "width_of_hyperbolic_range_eV": 0.0, "absorption_of_a_small_sphere_in_water_um2_per_um3": {"400 to 700 nm": 16, "700 to 1350 nm": 4.3}, "mean_interband_ε2_from_800_to_2500_nm": 19}, "structure": {"cell": {"a": 5.826, "b": 3.887, "c": 6.583, "beta": 90.09}, "sites": [["Rh", "1a", 0, 0, 0], ["Rh", "1a", 0.4947, 0, 0.9236], ["Rh", "1b", 0.0132, 0.5, 0.4304], ["Rh", "1b", 0.5081, 0.5, 0.5083], ["Sn", "1a", 0.3022, 0, 0.3011], ["Sn", "1a", 0.7967, 0, 0.6252], ["Sn", "1b", 0.7075, 0.5, 0.1318], ["Sb", "1b", 0.2068, 0.5, 0.8011]], "relaxed_in": "r²SCAN", "starting_structure": "a calculated one from the Open Quantum Materials Database"}, "ground_state": {"method": "r²SCAN", "program": "dft", "energy_above_hull_meV_per_atom": 1, "magnetic_order": "none"}, "notes_on_the_results": {"notes": ["The free electrons' plasma energy is 4.49 eV (5.6 along b, 4.6 along c and 2.8 along a). The plasmon is given for light polarised in the direction in which the crystal conducts best. That polarisation's ε₁ first rises through zero at 0.90 eV, but with an ε₂ of 27 that is too damped to count as a plasmon. The lowest zero that is sharp, or has little loss, is the plasmon at 16.49 eV.", "Up to 8 eV, the mean ε₂ of the transitions between bands has a local peak of 28 at 1.2 eV. For light polarised in the direction in which the crystal conducts best, the ε₂ of the transitions between bands is already over 1 at 0.3 eV, the lowest energy that is looked at, so no onset is given. A clear window, in which it stays under 1 just above the plasmon, is looked for only where the plasmon lies under 5 eV.", "At 633 nm, by axis, ε is −7.9 + 17i along b, −1.3 + 29i nearly perpendicular to the ab plane and 14 + 13i at 3° from a. Depending on the polarisation, the reflectance runs from 43 to 62%, a contrast of 19 points.", "The absorption of a small sphere of it in water has no strong, clear peak between 0.5 and 5 eV, but rises to 45 μm² per μm³ by 5 eV. The sphere's plasmon needs ε₁ near −3.5 and a small ε₂.", "From 1.17 eV to 2.95 eV, ε₁ is negative for one polarisation and positive for another, and that is the widest of several such stretches. But to count as hyperbolic it has to be larger in size than ε₂ in both, and no such range is 0.05 eV wide. Within that stretch it comes nearest at 1.44 eV, where ε is −15 + 29i along b and 16 + 14i nearly perpendicular to the bc plane."]}, "run_times": {"this_property": ["r²SCAN single point with independent-particle optics (8 atoms, 400 k-points, 200-point k-mesh for the optics, 128 bands, k·p interpolation between the k-points): 2.1 min on 4 vCPUs (AMD EPYC)."]}}